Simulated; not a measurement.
{"material": "amorphous Hf₅₇Al₂₈Ba₁₅ oxide", "family": "amorphous high-κ oxides", "design": {"base": "Hf", "second": "Al", "second_percent": 28, "third": "Ba", "third_percent": 15, "fourth": null, "fourth_percent": 0, "nitrogen": 0}, "nominal_atomic_percent": {"Al": 10.33, "Ba": 5.54, "Hf": 21.03, "O": 63.1}, "method": "One cell of this glass, which learned potentials quenched from the melt and DFT then relaxed. One cell's values scatter about the glass's. Springs kept the hot anions from pairing. So fast a quench leaves more disorder than a real glass has, and the composition may really crystallise or unmix. VASP then calculated the cells in r²SCAN+rVV10 at one k-point, without spin. A cell counts as relaxed if no force is over 0.15 eV/Å. A learned potential proposes how the ions follow a strain or a field, and directions in which it slides are pinned. That can leave one cell's modulus a fifth too high. The moduli are Voigt's averages, an upper bound. Neighbours are counted within 1.32 times the cation's usual distance to its three nearest anions, and their means are over the cations. The mean bond length averages each kind of bond's median. The formation energy is from the elements' crystals and molecules, whose runs had their own cutoff and k-meshes, with no correction. The electrons' responses are plain r²SCAN's. The spectrum is of independent electrons on a finer mesh, with the empty bands raised by HSE06's shift. Tauc's line is fitted where α is 30,000 to 200,000 per cm, and no gap is given where it ends well below the cells' lowest transitions. The index is at 633 nm, from ε∞ in a finite field, with that spectrum's dispersion.", "check_against_measurements": {"summary": "Against measurements on dense films and bulk glasses of oxides and oxynitrides, this method's mean error, and its root-mean-square error in a change, were: density 1% low and 5% (45 cases); Young's modulus 18% low and 21% (29 cases); index 1% high and 3% (34 cases); dielectric constant κ 3% low and 37% (76 cases); Tauc gap 13% low and 23% (31 cases, and 1 with no value). Over amorphous materials of all sorts, they were 1% high and 2% for 50 bond lengths, and 1% high and 13% for 53 coordination numbers. No formation energy or thermal conductivity was compared.", "properties": {"density": {"bar": "met", "least_change_taken_as_resolved": "12%"}, "Young's modulus": {"bar": "missed, with an error in a change of 21% (23% among films), against a bar of 11% and 64% for predicting no change", "least_change_taken_as_resolved": "26%"}, "refractive index": {"bar": "missed, with an error in a change of 4.1% among films, against a bar of 3.5% and 19% for predicting no change", "least_change_taken_as_resolved": "7%"}, "dielectric constant κ": {"bar": "missed, with an error in a change of 37% (45% among films), against a bar of 15% and 90% for predicting no change", "least_change_taken_as_resolved": "57%"}, "Tauc gap": {"bar": "missed, with an error in a change of 23%, against a bar of 9% and 39% for predicting no change", "least_change_taken_as_resolved": "26%"}, "mean bond length": {"bar": "missed, with an error in a change of 2.7% among films, against a bar of 2% and 22% for predicting no change", "least_change_taken_as_resolved": "4%"}, "mean coordination number": {"bar": "missed, with an error in a change of 13% (15% among films), against a bar of 10% and 69% for predicting no change", "least_change_taken_as_resolved": "17%"}}}, "atoms_in_the_cell": {"Al": 10, "Ba": 5, "Hf": 21, "O": 62}, "density_g_per_cm3": 6.946, "youngs_modulus_gpa": 94.852, "mean_coordination": 5.694, "mean_bond_length_angstrom": 2.158, "formation_energy_ev_per_atom": -3.535, "static_dielectric_constant": 13.582, "refractive_index": 1.89, "tauc_gap_ev": 5.889, "bulk_modulus_gpa": 82.067, "shear_modulus_gpa": 36.276, "electronic_dielectric_constant": 3.487, "hse06_gap_between_levels_at_gamma_ev": 5.498, "failures": [], "structure_from_the_learned_potential": {"cubic_cell_side_angstrom": 11.131, "positions_angstrom": {"Al": [[8.823, 4.727, 6.754], [7.191, 4.293, 10.253], [6.998, 0.307, 3.61], [3.628, 1.87, 0.955], [1.532, 7.532, 3.862], [11.033, 2.628, 6.273], [5.142, 5.757, 9.229], [3.671, 9.127, 6.784], [7.82, 1.408, 10.072], [6.122, 4.38, 6.969]], "Ba": [[2.495, 5.651, 7.049], [10.079, 8.045, 6.32], [4.223, 1.495, 8.582], [3.123, 10.515, 2.984], [2.032, 5.608, 0.512]], "Hf": [[10.286, 3.823, 9.435], [6.001, 10.906, 0.501], [5.742, 4.439, 1.669], [7.804, 1.304, 6.151], [7.768, 5.748, 3.955], [1.377, 0.127, 6.153], [1.143, 1.587, 10.614], [1.365, 2.39, 3.287], [6.991, 9.586, 8.458], [5.908, 7.399, 6.327], [10.974, 5.114, 3.751], [4.858, 7.26, 2.719], [1.105, 9.646, 9.318], [9.176, 10.057, 0.038], [9.722, 6.924, 9.761], [10.264, 8.255, 2.484], [9.037, 2.707, 1.623], [3.942, 8.357, 10.012], [6.904, 7.418, 0.103], [4.939, 2.797, 4.342], [9.906, 0.382, 3.763]], "O": [[5.344, 9.201, 7.249], [1.18, 4.181, 2.518], [9.219, 5.767, 8.165], [11.085, 8.013, 8.847], [3.074, 7.984, 3.208], [8.319, 10.933, 9.484], [3.172, 10.542, 5.913], [8.204, 1.529, 3.137], [3.812, 7.643, 5.903], [0.799, 0.464, 4.254], [10.431, 2.686, 0.108], [2.875, 8.952, 8.336], [9.458, 5.306, 5.198], [7.186, 5.612, 6.074], [0.409, 10.079, 7.326], [9.865, 1.337, 5.796], [6.106, 1.393, 10.394], [7.611, 3.264, 6.634], [4.695, 2.735, 2.075], [11.016, 10.816, 10.594], [3.497, 6.383, 9.546], [10.182, 3.657, 7.343], [4.102, 0.211, 0.725], [4.798, 3.514, 6.162], [8.272, 8.466, 9.794], [10.593, 1.904, 2.68], [5.449, 9.88, 9.907], [5.898, 7.384, 9.464], [7.627, 8.306, 7.031], [0.838, 2.925, 9.201], [6.131, 4.244, 8.775], [9.755, 10.219, 2.211], [7.349, 3.532, 0.784], [6.767, 6.317, 2.0], [2.206, 8.738, 10.832], [8.353, 3.015, 9.563], [6.348, 4.195, 3.656], [8.186, 10.767, 4.762], [3.008, 2.651, 10.674], [5.855, 10.751, 2.574], [10.954, 5.44, 10.337], [6.927, 0.339, 7.53], [4.929, 7.978, 0.821], [6.155, 7.226, 4.323], [8.09, 5.832, 10.6], [0.539, 6.758, 2.525], [7.352, 9.298, 0.834], [1.031, 6.332, 5.034], [9.205, 4.517, 2.745], [0.418, 8.908, 3.986], [6.151, 1.309, 4.843], [3.146, 2.023, 4.157], [2.053, 0.345, 9.337], [4.134, 5.522, 2.355], [5.06, 5.874, 7.387], [1.949, 1.481, 1.543], [8.982, 7.343, 3.591], [1.409, 1.928, 6.793], [0.41, 3.477, 4.834], [8.3, 0.86, 0.596], [5.59, 5.193, 10.931], [9.975, 8.113, 0.499]]}}, "structure_relaxed_by_dft": {"cubic_cell_side_angstrom": 11.084, "positions_angstrom": {"Al": [[8.771, 4.699, 6.737], [7.137, 4.255, 10.217], [6.989, 0.239, 3.629], [3.629, 1.843, 0.922], [1.531, 7.541, 3.85], [10.991, 2.662, 6.233], [5.091, 5.724, 9.18], [3.659, 9.096, 6.747], [7.775, 1.396, 10.022], [6.079, 4.352, 6.939]], "Ba": [[2.514, 5.408, 6.889], [10.05, 8.023, 6.277], [4.264, 1.447, 8.5], [3.099, 10.508, 3.019], [2.02, 5.606, 0.489]], "Hf": [[10.222, 3.832, 9.416], [5.978, 10.84, 0.528], [5.703, 4.414, 1.666], [7.79, 1.292, 6.13], [7.73, 5.699, 3.947], [1.404, 0.201, 6.198], [1.155, 1.607, 10.531], [1.35, 2.411, 3.256], [6.967, 9.542, 8.43], [5.882, 7.366, 6.309], [10.905, 5.137, 3.7], [4.846, 7.248, 2.722], [1.089, 9.614, 9.265], [9.151, 10.028, 0.049], [9.669, 6.914, 9.722], [10.231, 8.233, 2.453], [8.993, 2.661, 1.633], [3.909, 8.313, 9.959], [6.859, 7.381, 0.106], [4.943, 2.752, 4.314], [9.909, 0.343, 3.779]], "O": [[5.327, 9.175, 7.217], [1.128, 4.187, 2.46], [9.189, 5.733, 8.139], [11.018, 7.998, 8.787], [3.072, 7.988, 3.2], [8.313, 10.89, 9.437], [3.18, 10.535, 5.907], [8.178, 1.476, 3.15], [3.806, 7.611, 5.862], [0.834, 0.508, 4.293], [10.365, 2.628, 0.088], [2.872, 8.968, 8.301], [9.402, 5.24, 5.175], [7.153, 5.586, 6.066], [0.37, 10.072, 7.282], [9.842, 1.356, 5.769], [6.063, 1.378, 10.363], [7.555, 3.241, 6.602], [4.689, 2.687, 2.064], [10.99, 10.776, 10.56], [3.452, 6.354, 9.476], [10.111, 3.622, 7.332], [4.066, 0.169, 0.73], [4.744, 3.501, 6.125], [8.215, 8.433, 9.778], [10.556, 1.866, 2.674], [5.443, 9.818, 9.879], [5.859, 7.341, 9.406], [7.613, 8.261, 7.016], [0.869, 3.018, 9.187], [6.078, 4.206, 8.742], [9.727, 10.187, 2.181], [7.312, 3.506, 0.789], [6.73, 6.283, 1.991], [2.167, 8.694, 10.782], [8.298, 3.0, 9.514], [6.337, 4.15, 3.646], [8.194, 10.671, 4.774], [3.044, 2.619, 10.583], [5.818, 10.658, 2.604], [10.865, 5.441, 10.363], [6.89, 0.359, 7.522], [4.895, 7.944, 0.813], [6.159, 7.2, 4.308], [8.028, 5.8, 10.546], [0.572, 6.768, 2.499], [7.33, 9.247, 0.859], [1.004, 6.348, 5.018], [9.154, 4.473, 2.723], [0.413, 8.929, 3.955], [6.137, 1.262, 4.845], [3.128, 2.047, 4.14], [2.01, 0.381, 9.191], [4.118, 5.493, 2.406], [5.023, 5.835, 7.347], [1.943, 1.506, 1.509], [9.008, 7.245, 3.564], [1.436, 2.036, 6.775], [0.422, 3.518, 4.802], [8.23, 0.835, 0.605], [5.531, 5.167, 10.888], [9.94, 8.074, 0.48]]}}, "run_times": ["melt and quench on the learned potential PET-MAD-S 1.6 (with VASP's single points, to correct its pressure), 6 runs (97 to 103 atoms): 6,800 to 8,560 s each on 4 vCPUs (AMD EPYC).", "r²SCAN+rVV10 relaxation in VASP, 6 runs (97 to 103 atoms): 514 to 1,581 s each on 16 vCPUs (AMD EPYC, Intel Xeon).", "r²SCAN response to a field in VASP, 4 runs (98 to 100 atoms): 861 to 1,764 s each on 16 vCPUs (AMD EPYC, Intel Xeon).", "r²SCAN+rVV10 force constants in VASP, 4 runs (98 to 100 atoms): 704 to 1,669 s each on 16 vCPUs (AMD EPYC, Intel Xeon).", "r²SCAN+rVV10 elastic constants in VASP, 6 runs (97 to 103 atoms): 1,223 to 2,543 s each on 16 vCPUs (AMD EPYC).", "HSE06 levels in VASP, 4 runs (98 to 100 atoms): 259 to 368 s each on 16 vCPUs (AMD EPYC, Intel Xeon).", "r²SCAN optical spectrum in VASP, 4 runs (98 to 100 atoms): 580 to 1,037 s each on 16 vCPUs (AMD EPYC, Intel Xeon)."]}